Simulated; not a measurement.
{"material": "Cd₀.₂₅Zn₀.₇₅O/ZnO on ZnO(0001)", "family": "junctions of wurtzite nitrides and oxides", "design": {"substrate": "ZnO", "face": "0001", "first": "Cd0.25Zn0.75O", "second": "ZnO"}, "junction": "Cd₀.₂₅Zn₀.₇₅O/ZnO on ZnO(0001)", "substrate": "ZnO", "face": "0001", "method": "VASP. Each layer is strained to the substrate's lattice and relaxed in r²SCAN+rVV10. Its band edges are HSE06's, plus the shift that spin–orbit coupling gives the valence edge in r²SCAN. A superlattice of the two, relaxed in r²SCAN, lines them up. An alloy's conduction edge is the centre of its lowest unfolded valley.", "check_against_measurements": {"summary": "Against ten measured wurtzite junctions, all with GaN or ZnO as one side, changes in the barrier for holes were worse than predicting none. That comes from ScAlN on GaN, which missed a second-hand value (Jin et al., 2020, as quoted by Lonergan et al., 2026) by 0.79 eV. Our DFT code gives the same barrier within 0.01, and the cause is unchecked. Scandium was left out of these rules after that was seen. The other nine missed by 0.07 on average, where their measured barriers average only 0.11 and none is over 0.25, so they miss the bar too. Of four barriers for electrons, two came out at about half the measured value, and one at over twice it. Larger barriers are unchecked, and the gaps weren't scored.", "properties": {"barrier for electrons": {"bar": "missed, with only four measured junctions against the six needed, which were 0.18 eV off on barriers that average 0.33", "least_change_taken_as_resolved": "0.35 eV"}, "barrier for holes": {"bar": "missed, with an error in a change of 0.25 eV, or 0.09 without one junction with scandium, where predicting no change has 0.17 and the bar is half of that", "least_change_taken_as_resolved": "0.35 eV"}}, "failed": {"barrier for holes, counting one junction with scandium, which was then left out of the family": "an error in a change of 0.25 eV, against a bar of 0.09 and 0.17 for predicting no change"}}, "limits": "The atoms are at rest and the interfaces abrupt. Each layer is taken as coherent and uniform, whether or not it could be grown so. This method's gaps are mostly too small, by up to about 0.3 eV in cubic III–V compounds, 0.5 in cubic II–VI ones and 0.9 in ZnO, so it can close a narrow gap that is really open. On this polar face the layers' polarisation gives them fields. The barriers are the steps at the interfaces, without those. An alloy's small cell can split its top valence bands without any strain, which lifts its valence edge. The small cell also mixes the valleys, so the conduction edge can lie 0.3 eV above the cell's lowest level, and is then uncertain by about 0.1. The line-up is the mean over two cuts of the alloy's cell, of which the first is shown.", "definition": "A barrier is the step in energy that a carrier meets in passing from the first layer into the second, as the mean of the superlattice's two interfaces. For electrons it is the second layer's conduction edge less the first's, and for holes the first layer's valence edge less the second's.", "barriers_eV": {"HSE06": {"electrons": 0.55, "holes": 0.074}, "HSE06 with spin–orbit coupling": {"electrons": 0.55, "holes": 0.061}}, "alignment_as_calculated": "of type I, with both carriers in the first layer, though its smaller barrier is near enough to zero for the method's error to change the type", "fields_along_0001_in_the_superlattices_layers_MV_per_cm": [-4.0, 5.0], "first_layer": {"material": "Cd0.25Zn0.75O", "cell": "one special quasirandom structure of 32 atoms", "unstrained_a_by_Vegards_law_A": 3.32, "mean_strain_in_plane_percent": -2.77, "strain_along_growth_axis_percent": 2.78, "mean_tensile_stress_in_plane_GPa": -4.6, "mean_bond_lengths_A": {"Cd–O": 2.158, "Zn–O": 1.968}, "band_gap_eV": {"HSE06": 1.868, "HSE06 with spin–orbit coupling": 1.862}, "HSE06_valleys_above_conduction_edge_eV": {"Γ": [0.0], "U": [4.67, 4.73, 4.75], "M": [5.17, 5.16, 5.15], "K": [6.19]}, "r2SCAN_splitting_of_top_two_valence_bands_by_strain_and_the_cells_low_symmetry_eV": 0.034, "structure_before_relaxing": {"cell_A": [[6.456, 0.0, 0.0], [-3.228, 5.591, 0.0], [0.0, 0.0, 10.921]], "symbols": ["Cd", "O", "Zn", "O", "Zn", "O", "Zn", "O", "Zn", "O", "Cd", "O", "Zn", "O", "Zn", "O", "Zn", "O", "Zn", "O", "Cd", "O", "Zn", "O", "Zn", "O", "Zn", "O", "Cd", "O", "Zn", "O"], "positions_A": [[0.0, 1.864, 1.365], [0.0, 1.864, 3.413], [1.614, 0.932, 4.095], [1.614, 0.932, 0.683], [0.0, 1.864, 6.825], [0.0, 1.864, 8.873], [1.614, 0.932, 9.556], [1.614, 0.932, 6.143], [-1.614, 4.659, 1.365], [-1.614, 4.659, 3.413], [0.0, 3.727, 4.095], [0.0, 3.727, 0.683], [-1.614, 4.659, 6.825], [-1.614, 4.659, 8.873], [0.0, 3.727, 9.556], [0.0, 3.727, 6.143], [3.228, 1.864, 1.365], [3.228, 1.864, 3.413], [4.842, 0.932, 4.095], [4.842, 0.932, 0.683], [3.228, 1.864, 6.825], [3.228, 1.864, 8.873], [4.842, 0.932, 9.556], [4.842, 0.932, 6.143], [1.614, 4.659, 1.365], [1.614, 4.659, 3.413], [3.228, 3.727, 4.095], [3.228, 3.727, 0.683], [1.614, 4.659, 6.825], [1.614, 4.659, 8.873], [3.228, 3.727, 9.556], [3.228, 3.727, 6.143]]}, "structure_after_relaxing": {"cell_A": [[6.456, 0.0, 0.0], [-3.228, 5.591, 0.0], [0.0, 0.0, 11.036]], "symbols": ["Cd", "O", "Zn", "O", "Zn", "O", "Zn", "O", "Zn", "O", "Cd", "O", "Zn", "O", "Zn", "O", "Zn", "O", "Zn", "O", "Cd", "O", "Zn", "O", "Zn", "O", "Zn", "O", "Cd", "O", "Zn", "O"], "positions_A": [[0.018, 1.888, 1.454], [0.018, 1.8, 3.58], [1.626, 0.908, 4.174], [1.706, 0.879, 0.564], [0.011, 1.794, 6.942], [-0.031, 1.818, 8.947], [1.586, 0.902, 9.661], [1.546, 0.854, 6.146], [-1.613, 4.677, 1.332], [-1.684, 4.749, 3.277], [-0.015, 3.822, 4.318], [-0.032, 3.845, 0.544], [-1.642, 4.664, 6.962], [-1.681, 4.637, 8.941], [-0.057, 3.698, 9.621], [-0.055, 3.67, 6.464], [3.199, 1.84, 1.397], [3.203, 1.85, 3.39], [4.821, 0.924, 4.079], [4.733, 0.901, 0.644], [3.263, 1.902, 6.953], [3.213, 1.872, 9.112], [4.825, 0.938, 9.746], [4.957, 0.965, 6.023], [1.581, 4.661, 1.312], [1.677, 4.721, 3.278], [3.234, 3.751, 3.966], [3.222, 3.71, 0.735], [1.766, 4.668, 7.053], [1.62, 4.639, 9.196], [3.241, 3.711, 9.817], [3.394, 3.798, 5.918]]}}, "second_layer": {"material": "ZnO", "cell": "four atoms", "unstrained_a_by_Vegards_law_A": 3.228, "mean_strain_in_plane_percent": 0.0, "strain_along_growth_axis_percent": -0.02, "mean_tensile_stress_in_plane_GPa": -0.1, "mean_bond_lengths_A": {"Zn–O": 1.97}, "band_gap_eV": {"HSE06": 2.491, "HSE06 with spin–orbit coupling": 2.472}, "HSE06_valleys_above_conduction_edge_eV": {"Γ": [-0.0], "U": [4.82, 4.82, 4.82], "M": [5.35, 5.35, 5.35], "K": [6.86]}, "r2SCAN_splitting_of_top_two_valence_bands_eV": 0.036, "structure_before_relaxing": {"cell_A": [[3.228, 0.0, 0.0], [-1.614, 2.796, 0.0], [0.0, 0.0, 5.214]], "symbols": ["Zn", "O", "Zn", "O"], "positions_A": [[0.0, 1.864, 1.304], [0.0, 1.864, 3.259], [1.614, 0.932, 3.91], [1.614, 0.932, 0.652]]}, "structure_after_relaxing": {"cell_A": [[3.228, 0.0, 0.0], [-1.614, 2.796, 0.0], [0.0, 0.0, 5.213]], "symbols": ["Zn", "O", "Zn", "O"], "positions_A": [[0.0, 1.864, 1.293], [-0.0, 1.864, 3.268], [1.614, 0.932, 3.899], [1.614, 0.932, 0.662]]}}, "superlattice_before_relaxing": {"cell_A": [[6.456, 0.0, 0.0], [-3.228, 5.591, 0.0], [0.0, 0.0, 32.193]], "symbols": ["Cd", "O", "Zn", "O", "Zn", "O", "Zn", "O", "Zn", "O", "Cd", "O", "Zn", "O", "Zn", "O", "Zn", "O", "Zn", "O", "Cd", "O", "Zn", "O", "Zn", "O", "Zn", "O", "Cd", "O", "Zn", "O", "Cd", "O", "Zn", "O", "Zn", "O", "Cd", "O", "Zn", "O", "Zn", "O", "Zn", "O", "Zn", "O", "Zn", "O", "Zn", "O", "Zn", "O", "Zn", "O", "Zn", "O", "Zn", "O", "Zn", "O", "Zn", "O", "Zn", "O", "Zn", "O", "Zn", "O", "Zn", "O", "Zn", "O", "Zn", "O", "Zn", "O", "Zn", "O", "Zn", "O", "Zn", "O", "Zn", "O", "Zn", "O", "Zn", "O", "Zn", "O", "Zn", "O", "Zn", "O"], "positions_A": [[0.018, 1.888, 1.454], [0.018, 1.8, 3.58], [1.626, 0.908, 4.174], [1.706, 0.879, 0.564], [0.011, 1.794, 6.942], [-0.031, 1.818, 8.947], [1.586, 0.902, 9.661], [1.546, 0.854, 6.146], [-1.613, 4.677, 1.332], [-1.684, 4.749, 3.277], [-0.015, 3.822, 4.318], [-0.032, 3.845, 0.544], [-1.642, 4.664, 6.962], [-1.681, 4.637, 8.941], [-0.057, 3.698, 9.621], [-0.055, 3.67, 6.464], [3.199, 1.84, 1.397], [3.203, 1.85, 3.39], [4.821, 0.924, 4.079], [4.733, 0.901, 0.644], [3.263, 1.902, 6.953], [3.213, 1.872, 9.112], [4.825, 0.938, 9.746], [4.957, 0.965, 6.023], [1.581, 4.661, 1.312], [1.677, 4.721, 3.278], [3.234, 3.751, 3.966], [3.222, 3.71, 0.735], [1.766, 4.668, 7.053], [1.62, 4.639, 9.196], [3.241, 3.711, 9.817], [3.394, 3.798, 5.918], [0.018, 1.888, 12.49], [0.018, 1.8, 14.616], [1.626, 0.908, 15.21], [1.706, 0.879, 11.6], [-1.613, 4.677, 12.369], [-1.684, 4.749, 14.313], [-0.015, 3.822, 15.354], [-0.032, 3.845, 11.58], [3.199, 1.84, 12.433], [3.203, 1.85, 14.426], [4.821, 0.924, 15.115], [4.733, 0.901, 11.68], [1.581, 4.661, 12.348], [1.677, 4.721, 14.314], [3.234, 3.751, 15.002], [3.222, 3.71, 11.771], [0.0, 1.864, 17.847], [-0.0, 1.864, 19.823], [1.614, 0.932, 20.454], [1.614, 0.932, 17.216], [0.0, 1.864, 23.06], [-0.0, 1.864, 25.036], [1.614, 0.932, 25.667], [1.614, 0.932, 22.429], [0.0, 1.864, 28.273], [-0.0, 1.864, 30.249], [1.614, 0.932, 30.88], [1.614, 0.932, 27.642], [-1.614, 4.659, 17.847], [-1.614, 4.659, 19.823], [-0.0, 3.727, 20.454], [0.0, 3.727, 17.216], [-1.614, 4.659, 23.06], [-1.614, 4.659, 25.036], [-0.0, 3.727, 25.667], [0.0, 3.727, 22.429], [-1.614, 4.659, 28.273], [-1.614, 4.659, 30.249], [-0.0, 3.727, 30.88], [0.0, 3.727, 27.642], [3.228, 1.864, 17.847], [3.228, 1.864, 19.823], [4.842, 0.932, 20.454], [4.842, 0.932, 17.216], [3.228, 1.864, 23.06], [3.228, 1.864, 25.036], [4.842, 0.932, 25.667], [4.842, 0.932, 22.429], [3.228, 1.864, 28.273], [3.228, 1.864, 30.249], [4.842, 0.932, 30.88], [4.842, 0.932, 27.642], [1.614, 4.659, 17.847], [1.614, 4.659, 19.823], [3.228, 3.727, 20.454], [3.228, 3.727, 17.216], [1.614, 4.659, 23.06], [1.614, 4.659, 25.036], [3.228, 3.727, 25.667], [3.228, 3.727, 22.429], [1.614, 4.659, 28.273], [1.614, 4.659, 30.249], [3.228, 3.727, 30.88], [3.228, 3.727, 27.642]]}, "superlattice_after_relaxing": {"cell_A": [[6.456, 0.0, 0.0], [-3.228, 5.591, 0.0], [0.0, 0.0, 32.193]], "symbols": ["Cd", "O", "Zn", "O", "Zn", "O", "Zn", "O", "Zn", "O", "Cd", "O", "Zn", "O", "Zn", "O", "Zn", "O", "Zn", "O", "Cd", "O", "Zn", "O", "Zn", "O", "Zn", "O", "Cd", "O", "Zn", "O", "Cd", "O", "Zn", "O", "Zn", "O", "Cd", "O", "Zn", "O", "Zn", "O", "Zn", "O", "Zn", "O", "Zn", "O", "Zn", "O", "Zn", "O", "Zn", "O", "Zn", "O", "Zn", "O", "Zn", "O", "Zn", "O", "Zn", "O", "Zn", "O", "Zn", "O", "Zn", "O", "Zn", "O", "Zn", "O", "Zn", "O", "Zn", "O", "Zn", "O", "Zn", "O", "Zn", "O", "Zn", "O", "Zn", "O", "Zn", "O", "Zn", "O", "Zn", "O"], "positions_A": [[0.025, 1.906, 1.46], [0.032, 1.83, 3.602], [1.639, 0.936, 4.178], [1.744, 0.92, 0.626], [0.018, 1.811, 6.949], [-0.035, 1.826, 8.97], [1.577, 0.904, 9.67], [1.548, 0.867, 6.165], [-1.607, 4.708, 1.342], [-1.678, 4.775, 3.302], [-0.003, 3.853, 4.321], [0.013, 3.891, 0.637], [-1.63, 4.679, 6.97], [-1.682, 4.642, 8.961], [-0.064, 3.702, 9.637], [-0.048, 3.685, 6.483], [3.238, 1.888, 1.415], [3.225, 1.877, 3.423], [4.841, 0.957, 4.102], [4.747, 0.922, 0.645], [3.263, 1.908, 6.962], [3.202, 1.87, 9.13], [4.82, 0.943, 9.744], [4.964, 0.978, 6.053], [1.631, 4.702, 1.355], [1.705, 4.753, 3.324], [3.253, 3.77, 3.994], [3.239, 3.743, 0.723], [1.77, 4.677, 7.066], [1.609, 4.643, 9.219], [3.235, 3.711, 9.803], [3.402, 3.808, 5.952], [-0.009, 1.872, 12.499], [-0.028, 1.765, 14.642], [1.619, 0.91, 15.175], [1.686, 0.873, 11.621], [-1.648, 4.668, 12.369], [-1.751, 4.737, 14.329], [-0.029, 3.821, 15.248], [-0.053, 3.837, 11.613], [3.184, 1.841, 12.422], [3.194, 1.852, 14.426], [4.777, 0.901, 15.145], [4.713, 0.896, 11.685], [1.576, 4.656, 12.329], [1.687, 4.723, 14.305], [3.194, 3.729, 15.059], [3.205, 3.701, 11.766], [-0.027, 1.784, 17.817], [-0.012, 1.813, 19.788], [1.612, 0.908, 20.438], [1.607, 0.886, 17.145], [-0.0, 1.841, 23.045], [0.011, 1.855, 25.011], [1.621, 0.92, 25.666], [1.617, 0.909, 22.402], [0.014, 1.877, 28.294], [0.011, 1.891, 30.266], [1.644, 0.956, 30.874], [1.625, 0.944, 27.632], [-1.685, 4.634, 17.854], [-1.644, 4.633, 19.81], [-0.009, 3.691, 20.4], [-0.023, 3.698, 17.398], [-1.605, 4.633, 23.046], [-1.598, 4.65, 25.011], [0.012, 3.716, 25.67], [-0.001, 3.699, 22.378], [-1.605, 4.67, 28.28], [-1.619, 4.678, 30.243], [0.011, 3.77, 30.88], [0.015, 3.739, 27.637], [3.209, 1.853, 17.784], [3.217, 1.843, 19.756], [4.822, 0.91, 20.442], [4.803, 0.885, 17.127], [3.227, 1.835, 23.065], [3.239, 1.85, 25.025], [4.857, 0.921, 25.665], [4.837, 0.909, 22.404], [3.244, 1.884, 28.264], [3.243, 1.906, 30.225], [4.836, 0.956, 30.887], [4.861, 0.944, 27.631], [1.638, 4.638, 17.849], [1.623, 4.636, 19.808], [3.217, 3.687, 20.467], [3.205, 3.705, 17.065], [1.604, 4.633, 23.047], [1.62, 4.65, 25.012], [3.239, 3.722, 25.651], [3.227, 3.699, 22.424], [1.636, 4.671, 28.281], [1.641, 4.681, 30.244], [3.239, 3.746, 30.932], [3.243, 3.744, 27.614]]}, "run_times": ["r²SCAN+rVV10 relaxation of a strained layer in VASP, 2 runs (4 to 32 atoms): 170 to 2,916 s each on 16 vCPUs (AMD EPYC, Intel Xeon).", "r²SCAN and HSE06 levels of a strained layer in VASP, 2 runs (4 to 32 atoms): 267 to 6,609 s each on 16 vCPUs (AMD EPYC, Intel Xeon).", "r²SCAN levels of a strained layer, without and with spin–orbit coupling, in VASP, 2 runs (4 to 32 atoms): 101 to 1,004 s each on 16 vCPUs (AMD EPYC, Intel Xeon).", "r²SCAN relaxation of the superlattice in VASP, 2 runs (96 atoms): 1,620 to 2,278 s each on 60 vCPUs (Intel Xeon)."]}